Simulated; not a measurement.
{"formula": "KGd(SO4)2", "space_group": "P-1", "property": "electric field gradients and quadrupole couplings", "method": {"name": "r²SCAN", "program": "dft", "known_error": "In our tests on 74 crystals, none a known magnet or with a U, 83 quadrupole couplings lay typically 10% from the measured ones, but small ones can be far off, and in four salts with nearly degenerate d orbitals Fe's Mössbauer splittings were mostly 1.6 to 3 times too large."}, "notes": ["The gradients are for atoms at rest. Vzz is the tensor's principal value of largest size. A coupling is the size of eQVzz/h, for the isotope's tabulated quadrupole moment Q (Stone, IAEA, INDC(NDS)-0833, 2021). A site's number counts its element's sites in the structure's order.", "Spin–orbit coupling is left out, which can move the gradients at and beside Gd. In our tests it moved some heavy elements' by next to nothing, and Bi's in Bi₂Se₃ by over half.", "The gradient at Gd is less sure than the known error says: in our tests on three metals, Gd's was 0.4 to 1.6 times the measured one.", "The gradients are those of the magnetic state, whose order, uneven filling of the orbitals or slight distortion can give a site a gradient or an asymmetry that the structure's symmetry forbids. Where it makes a site's atoms differ, the largest is given. An NQR line leaves out the hyperfine field of that order, which would split it.", "The remaining notes are on the crystal's structure and ground state.", "The gap in r²SCAN is typically 20 to 30% too narrow, by our tests.", "r²SCAN can choose the wrong magnetic order, or give one to a crystal that really has none."], "caution": "The crystal's structure or ground state is in some doubt; see the notes after the results.", "values": {"sites": {"K": {"Vzz_1e21_V_per_m2": -2.03, "asymmetry": 0.75, "Vzz_axis": "towards a neighbouring O", "isotope": "39K", "quadrupole_coupling_size_MHz": 2.96, "highest_NQR_line_MHz": 1.61}, "Gd": {"Vzz_1e21_V_per_m2": 5.59, "asymmetry": 0.38, "isotope": "155Gd", "quadrupole_coupling_size_MHz": 172, "highest_NQR_line_MHz": 87.8}, "S1": {"Vzz_1e21_V_per_m2": -0.46, "asymmetry": 0.4, "isotope": "33S", "quadrupole_coupling_size_MHz": 0.78, "highest_NQR_line_MHz": 0.4}, "S2": {"Vzz_1e21_V_per_m2": -0.81, "asymmetry": 0.55, "isotope": "33S", "quadrupole_coupling_size_MHz": 1.37, "highest_NQR_line_MHz": 0.717}, "O1": {"Vzz_1e21_V_per_m2": 12.9, "asymmetry": 0.08, "isotope": "17O", "quadrupole_coupling_size_MHz": 7.97, "highest_NQR_line_MHz": 2.39}, "O2": {"Vzz_1e21_V_per_m2": 13.9, "asymmetry": 0.15, "isotope": "17O", "quadrupole_coupling_size_MHz": 8.6, "highest_NQR_line_MHz": 2.57}, "O3": {"Vzz_1e21_V_per_m2": 12.9, "asymmetry": 0.15, "isotope": "17O", "quadrupole_coupling_size_MHz": 7.97, "highest_NQR_line_MHz": 2.38}, "O4": {"Vzz_1e21_V_per_m2": 14.0, "asymmetry": 0.11, "isotope": "17O", "quadrupole_coupling_size_MHz": 8.69, "highest_NQR_line_MHz": 2.6}, "O5": {"Vzz_1e21_V_per_m2": 13.8, "asymmetry": 0.03, "isotope": "17O", "quadrupole_coupling_size_MHz": 8.56, "highest_NQR_line_MHz": 2.57}, "O6": {"Vzz_1e21_V_per_m2": 13.6, "asymmetry": 0.13, "isotope": "17O", "quadrupole_coupling_size_MHz": 8.4, "highest_NQR_line_MHz": 2.51}, "O7": {"Vzz_1e21_V_per_m2": 13.5, "asymmetry": 0.17, "isotope": "17O", "quadrupole_coupling_size_MHz": 8.33, "highest_NQR_line_MHz": 2.49}, "O8": {"Vzz_1e21_V_per_m2": 13.9, "asymmetry": 0.14, "isotope": "17O", "quadrupole_coupling_size_MHz": 8.59, "highest_NQR_line_MHz": 2.57}}}, "structure": {"cell": {"a": 5.453, "b": 6.844, "c": 8.771, "alpha": 97.27, "beta": 92.52, "gamma": 89.27}, "sites": [["K", "2i", 0.2521, 0.338, 0.2999], ["Gd", "2i", 0.2108, 0.1939, 0.7759], ["S", "2i", 0.2553, 0.822, 0.434], ["S", "2i", 0.2628, 0.7228, 0.9476], ["O", "2i", 0.041, 0.6873, 0.4282], ["O", "2i", 0.1059, 0.677, 0.0711], ["O", "2i", 0.1876, 0.9652, 0.3265], ["O", "2i", 0.1729, 0.9051, 0.8904], ["O", "2i", 0.254, 0.5603, 0.8195], ["O", "2i", 0.3068, 0.9169, 0.5914], ["O", "2i", 0.4742, 0.7048, 0.3818], ["O", "2i", 0.48, 0.2503, 0.9919]], "relaxed_in": "r²SCAN", "starting_structure": "a guess, made by putting other elements into another crystal's structure, and relaxing or resizing it with learned potentials"}, "ground_state": {"method": "r²SCAN", "program": "dft", "energy_above_hull_meV_per_atom": 0, "magnetic_order": "ferromagnetic", "kind_of_order_is_decided_in_this_method": false}, "notes_on_the_results": {"notes": ["The remaining notes are on the crystal's structure and ground state.", "The magnetic order is undecided, since the lowest states are too close to rank with confidence."]}, "run_times": {"this_property": ["r²SCAN single point with electric field gradients (24 atoms, 140 k-points, spin-polarised): 2.0 min on 16 vCPUs (Intel Xeon)."]}}